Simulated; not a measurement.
{"formula": "SrSb2", "space_group": "Pnma", "property": "Bader charges", "method": {"name": "r²SCAN+rVV10, with Bader's analysis of the density", "program": "our DFT code", "known_error": "In our tests on over 100 crystals, our DFT code's and VASP's mean charges of an element differed by 0.01 e in the median, and by about 0.3 e at most, in perchlorates, where our DFT code's match a calculation with all the electrons."}, "notes": ["Sites are numbered by element in the order of the structure's list, and are given only where an element's atoms differ by 0.05 e or more.", "A Bader charge is not an oxidation state: in a salt it's usually smaller, and in an alloy it also counts how the atoms share the space.", "Our own script averages the atoms' charges, and gives any maximum of the density on a bond between two like atoms of a non-metal or metalloid to those atoms.", "Electrons between the atoms, as in an electride, count as an atom's unless the density has a maximum there.", "The values leave out spin–orbit coupling."], "values": {"mean_charges_e": {"Sr": 1.38, "Sb": -0.69}, "charges_of_unlike_sites_e": {"Sb1": -0.57, "Sb2": -0.82}, "mean_basin_volumes_Å3": {"Sr": 20.4, "Sb": 37.8}}, "structure": {"cell": {"a": 7.688, "b": 4.262, "c": 11.706}, "sites": [["Sr", "4c", 0.1815, 0.25, 0.1196], ["Sb", "4c", 0.1291, 0.25, 0.4167], ["Sb", "4c", 0.1584, 0.25, 0.8224]], "relaxed_in": "r²SCAN+rVV10", "starting_structure": "a calculated one from the Alexandria database"}, "ground_state": {"method": "r²SCAN+rVV10", "program": "our DFT code", "energy_above_hull_meV_per_atom": 0, "magnetic_order": "none"}, "run_times": {"this_property": ["Our DFT code, r²SCAN+rVV10 single point with Bader charges (12 atoms, 240 k-points): 23 s on 16 vCPUs (Intel Xeon)."]}}